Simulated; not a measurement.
{"formula": "La(CN2)Cl", "space_group": "P2_1/m", "property": "point defect", "of": {"defect": "Zr on La's site"}, "method": {"name": "HSE06 supercell at one k-point, with the atoms held where r²SCAN left them after a search in PBEsol, and corrected for its size", "program": "VASP 6.6.1, with our DFT code for the band gap and the permittivities, and pydefect 0.10.1 for the correction"}, "notes": ["Charges from +1 to −3 were calculated, in a supercell of 60 atoms whose images lie 9.7 Å apart. There, at one mean-value k-point, away from Γ, VASP relaxed 22 defect structures with PBEsol, and then, with r²SCAN, the best at each charge that the defect held. A relaxation stops, often at its first step in the second functional, once it is predicted to gain under 4 meV more in the first or 8 meV in the second, and that gain is counted. One that runs out of steps may have up to 50 meV left. The size correction (after Kumagai and Oba) uses a static permittivity of 11.7 to 17.7 by axis.", "VASP then ran HSE06 on five of the defect's structures and on the perfect cell, with the atoms held. Those are the states that were stable in r²SCAN or might become so, with any other spin that lay lowest in PBEsol but that neither of the two could hold, and the hybrid hasn't tested any other charge. The valence-band top is the perfect cell's highest level, moved by r²SCAN's step from its k-point to the true top, and the gap of 4.7 eV is HSE06's by our DFT code.", "Where Zr has a partly filled d or f shell, its levels are less sure, since its structures and spins come from semilocal functionals, and a hybrid too can misplace such a shell. Much of the conduction-band bottom lies on La, whose 4f levels r²SCAN misplaces, so the defect's levels are less sure than usual.", "Only the nearest neighbours are listed, so longer bonds may be left out.", "The remaining notes are on the crystal's structure and ground state.", "The gap in r²SCAN is typically 20 to 30% too narrow, by our tests."], "caution": "Some of these results are doubtful; see the notes after them.", "structure": {"cell": {"a": 5.338, "b": 4.035, "c": 7.589, "beta": 100.43}, "sites": [["La", "2e", 0.1781, 0.25, 0.236], ["C", "2e", 0.3466, 0.25, 0.8588], ["N", "2e", 0.1225, 0.25, 0.881], ["N", "2e", 0.5676, 0.25, 0.841], ["Cl", "2e", 0.7445, 0.25, 0.4567]], "relaxed_in": "r²SCAN", "starting_structure": "a measured one from the Crystallography Open Database"}, "values": {"host_band_gap_eV": 4.66, "stable_charges": [1, 0, -1, -3], "transition_levels": [{"charges": "+1/0", "above_valence_band_eV": 3.25, "below_conduction_band_eV": 1.41}, {"charges": "0/-1", "above_valence_band_eV": 3.62, "below_conduction_band_eV": 1.04}, {"charges": "-1/-3", "above_valence_band_eV": 3.96, "below_conduction_band_eV": 0.7}]}, "ground_state": {"method": "r²SCAN", "program": "our DFT code", "energy_above_hull_meV_per_atom": 0, "magnetic_order": "none"}, "notes_on_the_results": {"notes": ["As the Fermi level rises through the gap, the defect's charge goes from +1 to 0, then −1, then −3. (+1/0) lies 3.25 eV above the valence-band top and 1.41 eV below the conduction-band bottom. (0/−1) lies 3.62 eV above the valence-band top and 1.04 eV below the conduction-band bottom. (−1/−3) lies 3.96 eV above the valence-band top and 0.70 eV below the conduction-band bottom. It takes more than one electron at once (negative U), and there the charge −2 lies 0.55 eV higher.", "Counting from the valence-band top, the study from r²SCAN's energies, in the same gap, has (+1/0) at 3.27 eV; (0/−1) at 3.49 eV; (−1/−3) at 3.88 eV.", "At a charge of +1, it has 5 N at 2.20 to 2.24 Å and 1 Cl at 3.27 Å, where La had 5 N at 2.56 to 2.66 Å and 4 Cl at 3.05 to 3.18 Å (of which 3 Cl are now 3.31 to 3.71 Å away), and lies 0.4 Å off the site. At a charge of 0, with one unpaired electron and 89% of the atoms' spin on one Zr, it has 5 N at 2.24 to 2.36 Å and 1 C at 2.72 Å, where La had 5 N at 2.56 to 2.66 Å and 4 Cl at 3.05 to 3.18 Å (of which 4 Cl are now 3.36 to 3.55 Å away), and lies 0.5 Å off the site. At a charge of −1, it has 5 N at 2.13 to 2.39 Å and 1 C at 2.15 Å, where La had 5 N at 2.56 to 2.66 Å and 4 Cl at 3.05 to 3.18 Å (of which 4 Cl are now 3.59 to 3.72 Å away), and lies 0.8 Å off the site. At a charge of −3, it has 5 N at 1.87 to 2.76 Å and 2 Cl at 3.00 to 3.36 Å, where La had 5 N at 2.56 to 2.66 Å and 4 Cl at 3.05 to 3.18 Å (of which 2 Cl are now 3.35 to 3.54 Å away), and lies 0.4 Å off the site, and 2 C atoms have moved 0.8 to 1.0 Å off their sites.", "HSE06 often makes so wide a gap too narrow, by a few tenths of an eV or, in the widest, by over 2 eV, so levels may lie further from one edge or both than is given, and one just inside the true gap may be missed."], "on_the_method": {"known_error": "Twenty donors' levels were 0.13 eV from measured ones on average, but the eight deeper than 0.1 eV were 0.3 off and the worst 1.2."}}, "run_times": {"this_property": ["Our DFT code, r²SCAN single point (10 atoms, 60 k-points): 7 s on 4 vCPUs (Intel Xeon 6975P-C).", "Our DFT code, HSE06 single point with band energies (10 atoms, 36 k-points, bands at 3 k-points): 48 s on 16 vCPUs (Intel Xeon).", "Our DFT code, r²SCAN single point with band energies (10 atoms, 120 k-points, bands at 4 k-points): 4 s on 4 vCPUs (AMD EPYC).", "Our DFT code, r²SCAN DFPT Γ-point phonons, permittivity and Born charges with their ground state (10 atoms, 60 k-points, further k-points of its own for the field's response): 21 s on 16 vCPUs (AMD EPYC).", "pydefect, finite-size charge corrections, 27 runs: 1 to 4 s each on 4 vCPUs, summing to 69 s.", "Its runs, timed or not, include those on the perfect crystal, and the semilocal search for the defect's structures."]}}